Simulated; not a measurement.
{"formula": "Pt4Cu4Au5", "space_group": "I4/m", "property": "Bader charges", "method": {"name": "r²SCAN, with Bader's analysis of the density", "program": "our DFT code", "known_error": "In our tests on over 100 crystals, our DFT code's and VASP's mean charges of an element differed by 0.01 e in the median, and by about 0.3 e at most, in perchlorates, where our DFT code's match a calculation with all the electrons."}, "notes": ["A Bader charge is not an oxidation state: in a salt it's usually smaller, and in an alloy it also counts how the atoms share the space.", "Our own script averages the atoms' charges, and gives any maximum of the density on a bond between two like atoms of a non-metal or metalloid to those atoms.", "Electrons between the atoms, as in an electride, count as an atom's unless the density has a maximum there.", "The values leave out spin–orbit coupling."], "values": {"mean_charges_e": {"Pt": -0.22, "Cu": 0.42, "Au": -0.16}, "mean_basin_volumes_Å3": {"Pt": 16.9, "Cu": 10.8, "Au": 17.0}}, "structure": {"cell": {"a": 9.918, "c": 3.976}, "sites": [["Pt", "8h", 0.0806, 0.384, 0], ["Cu", "8h", 0.1524, 0.766, 0], ["Au", "2a", 0, 0, 0], ["Au", "8h", 0.3047, 0.5498, 0]], "relaxed_in": "r²SCAN", "starting_structure": "a calculated one from the Alexandria database"}, "ground_state": {"method": "r²SCAN", "program": "our DFT code", "energy_above_hull_meV_per_atom": 57, "magnetic_order": "none"}, "run_times": {"this_property": ["Our DFT code, r²SCAN single point with Bader charges (13 atoms, 648 k-points): 26 s on 16 vCPUs (Intel Xeon)."]}}